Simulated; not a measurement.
{"formula": "CaSO4", "space_group": "P6_222", "property": "piezoelectric response", "method": {"name": "r²SCAN, from the Berry phases and stresses of strained cells, the Born charges and the vibrations at Γ, at 0 K", "program": "dft", "known_error": "In our tests of r²SCAN on three crystals like wurtzite, d₃₃ was 2 to 20% from the measured one, and a soft crystal's coefficients, or those whose electrons' and atoms' parts largely cancel, can be much further off."}, "notes": ["The coefficients are the independent ones of one domain, in Voigt's notation, with x along a and y in the plane of a and b. e is for a held strain, and d for a free crystal. Both change sign in the inverted crystal.", "The remaining notes are on the crystal's structure and ground state.", "A real form can lie above another if it is made at high pressure or temperature. DFT can also misrank two forms, as r²SCAN puts rutile above anatase, and hcp Co above bcc.", "The gap in r²SCAN is typically 20 to 30% too narrow, by our tests."], "caution": "Some of these results are doubtful; see the notes after them.", "structure": {"cell": {"a": 6.987, "c": 6.28}, "sites": [["Ca", "3c", 0.5, 0, 0], ["S", "3d", 0.5, 0, 0.5], ["O", "12k", 0.1363, 0.4472, 0.3082]], "relaxed_in": "r²SCAN", "starting_structure": "a measured one from the Crystallography Open Database"}, "values": {"largest_longitudinal_e_C_per_m2": 0.0, "largest_longitudinal_d_pC_per_N": 0.0, "largest_shear_d_pC_per_N": 0.9, "size_of_hydrostatic_d_pC_per_N": 0.0, "largest_longitudinal_g_mV_m_per_N": 0.0, "largest_thickness_coupling_k2_percent": 0.0, "largest_shear_thickness_coupling_k2_percent": 0.0, "largest_clamped_film_e31f_C_per_m2": 0.03, "largest_harvesting_figure_GPa": 0.02, "e_C_per_m2": {"e14": -0.03}, "d_pC_per_N": {"d14": -0.9}, "elastic_constants_GPa": {"C11": 110, "C12": 38.6, "C13": 37.8, "C33": 152, "C44": 33.8}}, "ground_state": {"method": "r²SCAN", "program": "dft", "energy_above_hull_meV_per_atom": 13, "magnetic_order": "none"}, "notes_on_the_results": {"notes": ["Its symmetry allows a shear response alone, and no longitudinal one. Of e₁₄, +0.03 comes from the electrons with the atoms held, and −0.06 from the atoms' shifts, to which the vibration at 1102 cm⁻¹ (56% O and 44% S, by kinetic energy) gives −0.21.", "A plate's most nearly longitudinal thickness vibration has a coupling k² of under 0.1%, however the plate is cut. A shear thickness vibration's k² is under 0.1% in any cut.", "In a film that its substrate holds in the plane, the transverse coefficient e₃₁,f, which is the charge on its faces for a stretch in the plane, is up to 0.03 C/m² in size, with the film's normal along any direction normal to c. The harvesting figure e₃₁,f²/ε is under 0.1 GPa.", "The largest shear coefficient of any cut is 0.9 pC/N in size, with the field along any direction normal to c, and the shear in the plane normal to the field. The crystal isn't polar, so an equal pressure on all sides gives no polarisation.", "No total e here reaches 0.1 C/m², and two programs' values can differ by 0.02 C/m², so e and the figures that follow from it are rough.", "The remaining notes are on the crystal's structure and ground state.", "The crystal lies 13 meV per atom above another structure of this formula, a measured one (COD 9017811) in space group Cmcm."]}, "run_times": {"this_property": ["r²SCAN DFPT Γ-point phonons, permittivity and Born charges with their ground state (18 atoms, 4×4×4 k-mesh, further k-points of its own for the field's response): 37 s on 16 vCPUs (AMD EPYC).", "r²SCAN single point with Berry-phase polarisation, 5 runs (18 atoms, 4×4×4 k-mesh): 11 to 22 s each on 4 vCPUs (AMD EPYC), summing to 82 s.", "Together these used 15 vCPU-minutes."]}}